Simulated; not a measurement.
{"material": "amorphous Al₀.₇Ca₀.₃O₁.₃₅ on 4H-SiC", "family": "amorphous insulators on GaN and silicon carbide", "design": {"channel": "4H-SiC", "host": "Al", "guest": "Ca", "share": 0.3, "nitrogen": 0}, "what": "one cell of amorphous Al₀.₇Ca₀.₃O₁.₃₅", "formula": "Al36Ca15O69", "method": "Quenched from the melt with the learned potential PET-MAD, which also gave the vibrations, and relaxed with its cell in r²SCAN (our DFT code). The gap with vibrations is from one snapshot, so its difference from the gap at rest is noisy. A gap is at Γ. It passes over one filled level for every 20 anions, and up to as many empty ones that are spread over fewer than ten atoms. Our DFT code is version 0.2.0, and VASP is version 6.6.1, in our patched build r10. PET-MAD gives forces in two ways, as the gradient of its energy and by a quicker direct prediction, which needn't agree with it. This cell was quenched with the gradient, and the glasses in the method's own check against measurements with the direct forces. The optical permittivity is from r²SCAN in VASP.", "check_against_measurements": {"summary": "Barriers for holes were compared with 18 photoemission values from three groups, mostly of simple oxides on GaN. A change of insulator within one group's values was 0.63 eV off, against 1.03 eV for predicting no change, but among the metal oxides alone it was hardly better than predicting no change. Barriers for electrons failed the same check (1.6 eV off, no better than no change), and oxynitrides, the interface's own dipole and the other properties are unchecked.", "properties": {"barrier for holes": {"bar": "missed, with an error in a change of 0.63 eV, where 0.5 was allowed and predicting no change gives 1.03", "least_change_taken_as_resolved": "0.65 eV"}}, "failed": {"barrier for electrons": "an error in a change of 1.63 eV, against a bar of 0.50 and 1.60 for predicting no change"}}, "known_limit": "Against 12 measured cases on GaN and SiC, ten of this method's conduction edges were within about 0.8 eV, as often high as low. MgO's was about 3 eV too low, and that of an oxide of Al and Ti 1.5 eV too high. So a change in the barrier for electrons between insulators was no better than predicting none.", "caveats": ["By our own rule, a cell is partly crystallised if its cations' strongest Bragg peak is over half a perfect crystal's. Glassy ones have 0.15 to 0.4 of it, and some lie between.", "The hybrid's gaps of these glasses can miss those of real films by about 2 eV either way. Silica's is 9.9 eV against a measured 8.9 (Afanas'ev and Stesmans, 2000), and MgO's barriers on GaN are 2.3 eV for holes and 0.1 for electrons, against a measured 1.2 and 2.8 (Supardan and colleagues, 2019)."], "quench_ps": 14.4, "partly_crystallised": false, "density_g_cm3": 2.852, "optical_permittivity_zz": 2.721, "gap_ev": {"r2scan": 4.293, "hse06": 5.32, "dielectric_dependent_pbe0": 7.188, "dielectric_dependent_pbe0_with_vibrations": 6.938}, "cations": {"Al": {"anions_around": 4.222, "median_bond_angstrom": 1.778}, "Ca": {"anions_around": 5.933, "median_bond_angstrom": 2.404}}, "largest_force_left_ev_angstrom": 0.025, "structure_from_learned_potential": {"lattice_angstrom": [[11.618, 0.0, 0.0], [0.0, 11.618, 0.0], [0.0, 0.0, 11.618]], "sites_fractional": [["O", 0.2304, 0.8887, 0.915], ["Al", 0.3717, 0.9924, 0.4539], ["O", 0.7533, 0.2128, 0.8067], ["O", 0.7747, 0.9083, 0.6842], ["Al", 0.7155, 0.8194, 0.3318], ["O", 0.2223, 0.6268, 0.8669], ["Al", 0.7438, 0.0947, 0.9126], ["Ca", 0.7552, 0.3969, 0.4038], ["O", 0.6212, 0.0455, 0.8159], ["Al", 0.8551, 0.8255, 0.5899], ["O", 0.6012, 0.2674, 0.3944], ["O", 0.104, 0.038, 0.7306], ["O", 0.392, 0.4198, 0.3073], ["Ca", 0.5165, 0.7672, 0.097], ["O", 0.0263, 0.1799, 0.1666], ["O", 0.4065, 0.0562, 0.8823], ["O", 0.2497, 0.0899, 0.071], ["O", 0.9135, 0.3887, 0.1041], ["Al", 0.5276, 0.233, 0.5198], ["Al", 0.6424, 0.4477, 0.6774], ["O", 0.316, 0.3766, 0.9065], ["O", 0.9464, 0.3761, 0.4596], ["O", 0.9682, 0.8835, 0.5155], ["O", 0.8506, 0.1771, 0.9882], ["O", 0.4045, 0.1414, 0.4366], ["Al", 0.8998, 0.2404, 0.1115], ["Ca", 0.3562, 0.1106, 0.2342], ["Ca", 0.8235, 0.5539, 0.9552], ["Al", 0.005, 0.4952, 0.3875], ["Al", 0.1996, 0.3466, 0.9937], ["O", 0.112, 0.4476, 0.7139], ["Al", 0.2643, 0.6979, 0.7385], ["O", 0.5135, 0.5688, 0.0595], ["Al", 0.5194, 0.3404, 0.2892], ["Al", 0.6804, 0.6727, 0.5672], ["O", 0.7299, 0.4513, 0.8052], ["O", 0.4014, 0.7577, 0.7412], ["Al", 0.2672, 0.7992, 0.2748], ["O", 0.0771, 0.0996, 0.4921], ["Ca", 0.1361, 0.7725, 0.5072], ["O", 0.1067, 0.2427, 0.9498], ["O", 0.9859, 0.8638, 0.0983], ["O", 0.2456, 0.2161, 0.6162], ["Al", 0.629, 0.4991, 0.1199], ["O", 0.6418, 0.7275, 0.7056], ["Al", 0.0295, 0.4785, 0.127], ["O", 0.6288, 0.4362, 0.2538], ["Al", 0.176, 0.0835, 0.6061], ["O", 0.6348, 0.3055, 0.6246], ["Al", 0.1285, 0.9074, 0.803], ["Al", 0.4796, 0.7714, 0.4189], ["O", 0.1615, 0.799, 0.6995], ["O", 0.3234, 0.9386, 0.3188], ["O", 0.3382, 0.7204, 0.3893], ["O", 0.9394, 0.9973, 0.3038], ["Al", 0.105, 0.1257, 0.0479], ["Al", 0.2971, 0.2665, 0.4815], ["O", 0.2334, 0.2419, 0.3376], ["O", 0.1135, 0.8072, 0.3012], ["O", 0.5428, 0.2824, 0.8311], ["O", 0.7393, 0.601, 0.1202], ["O", 0.0086, 0.8288, 0.8634], ["Al", 0.8571, 0.6349, 0.2064], ["Ca", 0.3732, 0.3598, 0.7261], ["O", 0.7449, 0.7831, 0.4834], ["O", 0.511, 0.2374, 0.1745], ["O", 0.4449, 0.9527, 0.0685], ["Ca", 0.3938, 0.5269, 0.4708], ["Ca", 0.3351, 0.5482, 0.0295], ["O", 0.7237, 0.5269, 0.5703], ["Al", 0.5398, 0.9947, 0.9468], ["Al", 0.9265, 0.7183, 0.8002], ["Al", 0.9588, 0.0193, 0.4583], ["O", 0.1173, 0.4758, 0.9968], ["O", 0.5791, 0.7615, 0.3023], ["O", 0.8982, 0.6989, 0.6536], ["O", 0.9753, 0.5808, 0.8363], ["Ca", 0.1313, 0.748, 0.03], ["O", 0.8792, 0.5476, 0.3251], ["O", 0.5082, 0.5159, 0.7014], ["Al", 0.9395, 0.92, 0.9692], ["Al", 0.6156, 0.1813, 0.7332], ["O", 0.2793, 0.9767, 0.5716], ["Al", 0.2475, 0.3803, 0.2758], ["Ca", 0.4294, 0.2348, 0.9821], ["O", 0.2654, 0.3567, 0.1268], ["O", 0.0363, 0.0323, 0.9531], ["O", 0.9792, 0.6197, 0.1156], ["Ca", 0.9846, 0.1665, 0.8248], ["O", 0.6972, 0.9678, 0.3241], ["O", 0.8461, 0.7774, 0.264], ["O", 0.422, 0.3403, 0.5375], ["O", 0.8006, 0.7305, 0.8775], ["O", 0.5907, 0.8533, 0.9187], ["O", 0.2216, 0.4121, 0.4713], ["O", 0.6672, 0.3574, 0.0331], ["O", 0.5446, 0.1126, 0.6163], ["Al", 0.1131, 0.5238, 0.8467], ["Al", 0.7124, 0.8445, 0.8218], ["Al", 0.8009, 0.0727, 0.3093], ["Al", 0.5045, 0.6665, 0.6898], ["O", 0.1008, 0.451, 0.2661], ["O", 0.2733, 0.5963, 0.6226], ["O", 0.5293, 0.6686, 0.5262], ["O", 0.8062, 0.9569, 0.9124], ["O", 0.8317, 0.105, 0.456], ["O", 0.6274, 0.112, 0.0187], ["O", 0.4901, 0.9036, 0.4946], ["Al", 0.3195, 0.9841, 0.9867], ["Al", 0.6531, 0.2219, 0.1207], ["O", 0.0606, 0.579, 0.5029], ["Ca", 0.4295, 0.9559, 0.7079], ["Al", 0.6808, 0.3311, 0.8812], ["Ca", 0.669, 0.9933, 0.5287], ["Al", 0.1656, 0.4988, 0.5806], ["Al", 0.9807, 0.8606, 0.2463], ["Ca", 0.0429, 0.2349, 0.3602], ["Ca", 0.9173, 0.5035, 0.64], ["O", 0.7793, 0.1922, 0.2104], ["O", 0.2952, 0.7331, 0.1397]]}, "structure_after_r2scan": {"lattice_angstrom": [[11.783, 0.077, -0.18], [0.077, 11.59, -0.317], [-0.18, -0.317, 11.424]], "sites_fractional": [["O", 0.2302, 0.8842, 0.917], ["Al", 0.3748, 0.9926, 0.454], ["O", 0.7448, 0.2118, 0.8155], ["O", 0.7794, 0.9096, 0.6854], ["Al", 0.7134, 0.8194, 0.3274], ["O", 0.2208, 0.6278, 0.8681], ["Al", 0.7402, 0.0925, 0.9152], ["Ca", 0.7587, 0.3942, 0.3956], ["O", 0.6159, 0.0423, 0.8143], ["Al", 0.8561, 0.8259, 0.5853], ["O", 0.5992, 0.274, 0.3944], ["O", 0.1107, 0.0404, 0.7319], ["O", 0.389, 0.4252, 0.3047], ["Ca", 0.5167, 0.7663, 0.09], ["O", 0.0277, 0.1786, 0.1689], ["O", 0.4064, 0.0514, 0.8837], ["O", 0.2512, 0.0931, 0.0694], ["O", 0.9141, 0.3858, 0.1044], ["Al", 0.5297, 0.2354, 0.519], ["Al", 0.646, 0.4498, 0.6796], ["O", 0.3075, 0.3739, 0.9029], ["O", 0.9509, 0.3767, 0.4533], ["O", 0.9668, 0.8829, 0.5152], ["O", 0.8528, 0.1666, 0.9929], ["O", 0.4097, 0.1393, 0.4341], ["Al", 0.8999, 0.2387, 0.1177], ["Ca", 0.3703, 0.1015, 0.2305], ["Ca", 0.8275, 0.5616, 0.9546], ["Al", 0.0051, 0.4949, 0.3831], ["Al", 0.1938, 0.3461, 0.9875], ["O", 0.1113, 0.4464, 0.7048], ["Al", 0.2673, 0.6991, 0.7439], ["O", 0.511, 0.5655, 0.0595], ["Al", 0.5167, 0.3483, 0.2902], ["Al", 0.6868, 0.672, 0.5674], ["O", 0.7239, 0.452, 0.8165], ["O", 0.4025, 0.7596, 0.7416], ["Al", 0.2657, 0.7981, 0.2755], ["O", 0.0754, 0.0988, 0.4982], ["Ca", 0.1371, 0.7754, 0.5044], ["O", 0.1006, 0.2393, 0.9493], ["O", 0.9839, 0.8628, 0.0952], ["O", 0.2495, 0.2203, 0.6116], ["Al", 0.6278, 0.5002, 0.1229], ["O", 0.6427, 0.7368, 0.7051], ["Al", 0.0283, 0.4771, 0.1229], ["O", 0.6233, 0.4445, 0.2598], ["Al", 0.1811, 0.0875, 0.61], ["O", 0.6322, 0.3043, 0.6321], ["Al", 0.1266, 0.9103, 0.8048], ["Al", 0.4825, 0.7675, 0.4151], ["O", 0.1654, 0.7982, 0.6977], ["O", 0.3242, 0.9368, 0.3154], ["O", 0.3395, 0.7204, 0.3893], ["O", 0.9357, 0.0007, 0.3066], ["Al", 0.1067, 0.1265, 0.048], ["Al", 0.3027, 0.263, 0.4778], ["O", 0.241, 0.2357, 0.3289], ["O", 0.1132, 0.8102, 0.2996], ["O", 0.5368, 0.2842, 0.837], ["O", 0.737, 0.5998, 0.1215], ["O", 0.007, 0.829, 0.8534], ["Al", 0.8563, 0.6335, 0.2097], ["Ca", 0.378, 0.3769, 0.7278], ["O", 0.7416, 0.7817, 0.4797], ["O", 0.5097, 0.2412, 0.1722], ["O", 0.4457, 0.9554, 0.0719], ["Ca", 0.3938, 0.5297, 0.4743], ["Ca", 0.3317, 0.5438, 0.0499], ["O", 0.7249, 0.5228, 0.5729], ["Al", 0.5402, 0.9938, 0.9508], ["Al", 0.9226, 0.7164, 0.794], ["Al", 0.9562, 0.0206, 0.4652], ["O", 0.1115, 0.4763, 0.9906], ["O", 0.5779, 0.7611, 0.2964], ["O", 0.886, 0.6948, 0.6444], ["O", 0.9753, 0.5809, 0.8283], ["Ca", 0.132, 0.749, 0.0255], ["O", 0.8771, 0.55, 0.3291], ["O", 0.5154, 0.5232, 0.7014], ["Al", 0.939, 0.92, 0.9662], ["Al", 0.6097, 0.1812, 0.737], ["O", 0.2837, 0.9803, 0.5703], ["Al", 0.245, 0.3791, 0.2793], ["Ca", 0.421, 0.2374, 0.9813], ["O", 0.2594, 0.3597, 0.1247], ["O", 0.0397, 0.026, 0.9494], ["O", 0.973, 0.6171, 0.1166], ["Ca", 0.9745, 0.1575, 0.8257], ["O", 0.6962, 0.9686, 0.3222], ["O", 0.8465, 0.7801, 0.2638], ["O", 0.4227, 0.3429, 0.5368], ["O", 0.8034, 0.7316, 0.8759], ["O", 0.595, 0.8532, 0.9222], ["O", 0.2224, 0.4091, 0.4605], ["O", 0.6668, 0.3551, 0.0427], ["O", 0.5433, 0.1137, 0.6126], ["Al", 0.1133, 0.5249, 0.8415], ["Al", 0.7129, 0.8444, 0.8221], ["Al", 0.7975, 0.0745, 0.3159], ["Al", 0.5091, 0.6723, 0.6886], ["O", 0.1001, 0.4539, 0.2634], ["O", 0.2791, 0.5858, 0.6298], ["O", 0.5345, 0.6673, 0.5224], ["O", 0.8045, 0.9554, 0.9128], ["O", 0.8276, 0.1024, 0.469], ["O", 0.6306, 0.1074, 0.0251], ["O", 0.4916, 0.9023, 0.4953], ["Al", 0.3211, 0.9833, 0.9856], ["Al", 0.6519, 0.2243, 0.1272], ["O", 0.0655, 0.5807, 0.5018], ["Ca", 0.4359, 0.9545, 0.7045], ["Al", 0.6741, 0.3349, 0.8879], ["Ca", 0.6698, 0.9908, 0.5342], ["Al", 0.1682, 0.4961, 0.5763], ["Al", 0.9784, 0.8613, 0.2452], ["Ca", 0.0557, 0.2289, 0.3636], ["Ca", 0.9241, 0.5004, 0.6289], ["O", 0.7803, 0.1972, 0.2197], ["O", 0.2919, 0.7287, 0.1378]]}, "run_times": ["r²SCAN and HSE06 on the channel's crystal in our DFT code (8 atoms): 8 s on 16 vCPUs (Intel Xeon).", "melt and quench of the insulator on the channel with PET-MAD, 10 runs (293 atoms): 1,197 to 1,893 s each on 16 vCPUs (AMD EPYC).", "r²SCAN relaxation of the stack in our DFT code, 10 runs (389 atoms): 230 to 676 s each on 16 vCPUs (Intel Xeon).", "melt, quench and vibrations of the glass with PET-MAD, on its energy's gradient, 6 runs (120 atoms): 6,533 to 6,883 s each on 4 vCPUs (AMD EPYC).", "r²SCAN relaxation of the glass in our DFT code, 6 runs (120 atoms): 130 to 275 s each on 16 vCPUs (AMD EPYC, Intel Xeon).", "levels of the glass in our DFT code, once with HSE06 and twice with dielectric-dependent PBE0, 6 runs (120 atoms): 269 to 427 s each on 16 vCPUs (AMD EPYC, Intel Xeon)."]}